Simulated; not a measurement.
{"formula": "MgHgSe2", "space_group": "C2/m", "property": "orbital make-up of the electronic states", "method": {"name": "r²SCAN+rVV10, with Löwdin's projections of the states", "program": "our DFT code", "known_error": "In our tests on 61 crystals, our DFT code and VASP agreed within 0.05 eV on a centre and 1 point on a share nine times in ten, but another choice of orbitals often changes a share by 10 to 60% of itself, and typically moves a centre by 0.1 eV, or by 0.3 for an early metal's d and 0.7 for a metal's p."}, "notes": ["Our DFT code projects the states on free atoms' orbitals, made orthogonal by Löwdin's method, and our own script averages over energy, so counts and shares are approximate.", "A shell's centre is the mean energy of the middle 80% of its filled states, over all its element's atoms, and its marks are the means around their 10% and 90% points. Its count includes its share of the bonds, so a formally empty shell has one too.", "Energies are from the valence-band top, and states are counted down to −17 eV. A shell may have gaps between its marks, so its centre is a mean and needn't be a level. Weight in a distant band can pull a mark far out, and the centre too.", "The shares of the highest filled and the lowest empty state are means over any states that are degenerate with them. Those within 0.3 eV can differ, since a flatter band nearby can outweigh that state.", "These states are calculated without spin–orbit coupling, which would split Hg 5d and Se 4p.", "The remaining notes are on the crystal's structure and ground state.", "Without spin–orbit coupling, a narrow gap in r²SCAN+rVV10 of a compound of Sb, Te, Hg or Tl can be too wide as well as too narrow."], "caution": "Some of these results are doubtful; see the notes after them.", "structure": {"cell": {"a": 7.319, "b": 3.928, "c": 6.783, "beta": 85.23}, "sites": [["Mg", "2a", 0, 0, 0], ["Hg", "2d", 0, 0.5, 0.5], ["Se", "4i", 0.32, 0, 0.2079]], "relaxed_in": "r²SCAN+rVV10", "starting_structure": "a calculated one from the Alexandria database"}, "values": {"filled_shells": {"Hg 5d": {"electrons_per_atom": 9.9, "centre_eV": -6.74, "lower_mark_eV": -7.2, "upper_mark_eV": -6.0}, "Se 4p": {"electrons_per_atom": 5.1, "centre_eV": -2.15, "lower_mark_eV": -4.8, "upper_mark_eV": -0.6}}, "shares_within_0.3_eV_of_the_valence_band_top_percent": {"Se 4p": 95, "Hg 5d": 2, "the rest": 2}, "shares_within_0.3_eV_of_the_conduction_band_bottom_percent": {"Se 4p": 36, "Hg 5d": 3, "the rest": 61}, "shares_of_the_highest_filled_state_percent": {"Se 4p": 96, "Hg 5d": 2, "the rest": 2}, "shares_of_the_lowest_empty_state_percent": {"Se 4p": 34, "Hg 5d": 3, "the rest": 63}}, "ground_state": {"method": "r²SCAN+rVV10", "program": "our DFT code", "energy_above_hull_meV_per_atom": 75, "magnetic_order": "none"}, "notes_on_the_results": {"notes": ["The rest of the states lies in shells that aren't named, such as most elements' outer s, or in no orbital, as between the atoms. At the conduction-band bottom it is so large that the named shells are a poor description. Most metals' empty p shells aren't projected on, so their neighbours' counts and shares take in part of that weight.", "The remaining notes are on the crystal's structure and ground state.", "The crystal's relaxation moved far from the starting structure.", "Another structure of this formula, one from Alexandria in space group Pmn2_1, lies 40 meV per atom below the crystal."]}, "run_times": {"this_property": ["Our DFT code, r²SCAN+rVV10 single point with density of states (4 atoms, 196 k-points, 2,048-point k-mesh for the density of states): 13 s on 16 vCPUs (AMD EPYC)."]}}